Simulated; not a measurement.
{"formula": "TaPdPt4", "space_group": "C2/m", "property": "relaxed structure and formation energy", "method": {"name": "r²SCAN", "program": "our DFT code", "known_error": "On alloys and other crystals with few anions or none in our tests, it missed measured formation enthalpies by 0.05 eV per atom and volumes by 1.5% on average. Its competing phases and elements may have used any of our builds. Put on one zero, their energies agreed within 0.13 meV per atom in nine of ten, but about one magnetic run in fifty ended in another state."}, "notes": ["A learned potential took the relaxation's first steps, and DFT finished it. No distortion of lower symmetry was looked for, except any that an order of spins or orbitals brings, so the crystal may be unstable against one.", "The values with spin–orbit coupling rest on a further run, with no atom moved. All the others leave it out. In our tests on six compounds, our DFT code and VASP differed by 0.01 eV per atom on average in the coupling's effect on the formation energy.", "The hull is built from a list of measured and predicted phases of these elements, in the same method. Most of those were relaxed by a learned potential and then loosely by DFT, which in a few left the potential's cell as it was.", "In our tests the cohesive energies of 22 transition metals missed by 0.4 eV per atom on average, and a compound carries its elements' errors in proportion.", "The states at the Fermi level are averaged over about 0.1 eV.", "A label such as Pt1 counts that element's sites, in the structure's order.", "The formation energy is relative to bcc Ta, fcc Pd (ferromagnetic in r²SCAN, unlike the real metal; the moments lower that metal by about 10 meV per Pd atom) and fcc Pt.", "Our list of phases has no other structure of this formula, so none was compared."], "values": {"formation_energy_eV_per_atom": -0.545, "energy_above_hull_meV_per_atom": 15, "cohesive_energy_eV_per_atom": 6.34, "band_gap_eV": 0.0, "states_at_fermi_level_per_eV_per_atom": 0.56, "unenhanced_sommerfeld_coefficient_mJ_per_K2_per_mol_of_atoms": 1.32, "density_g_per_cm3": 19.13, "volume_Å3_per_atom": 15.45, "magnetic_order": "none", "formation_energy_with_spin_orbit_eV_per_atom": -0.528, "band_gap_with_spin_orbit_eV": 0.0, "states_at_fermi_level_with_spin_orbit_per_eV_per_atom": 0.52, "dimensions_of_bonding": 3, "is_polar": false, "nearest_neighbours_Å": {"Ta–Pt": 2.73, "Pt–Pt": 2.76, "Pd–Pt": 2.77}, "neighbours": {"Ta": "10 Pt (4 at 2.73, 4 at 2.79 and 2 at 2.85 Å) and 2 Pd at 2.80 Å [cuboctahedron]", "Pd": "10 Pt (4 at 2.77, 4 at 2.78 and 2 at 2.91 Å) and 2 Ta at 2.80 Å [cuboctahedron]", "Pt1": "7 Pt at 2.76 to 2.83 Å, 2 Pd at 2.77 Å and 3 Ta (2 at 2.79 and 1 at 2.85 Å) [cuboctahedron]", "Pt2": "2 Ta at 2.73 Å, 7 Pt at 2.76 to 2.87 Å and 3 Pd (2 at 2.78 and 1 at 2.91 Å) [cuboctahedron]"}, "shortest_distances_of_other_pairs_Å": {"Ta–Ta": 3.89, "Pd–Pd": 3.89}, "lowest_mixture_of_other_formulas": [{"formula": "TaPt3", "space_group": "P2_1/m", "share_of_atoms": 0.364, "formation_energy_eV_per_atom": -0.769, "structure_is_from": "the Materials Project"}, {"formula": "TaPdPt6", "space_group": "P4/mmm", "share_of_atoms": 0.364, "formation_energy_eV_per_atom": -0.469, "structure_is_by_analogy": true}, {"formula": "TaPd4Pt4", "space_group": "I4/mmm", "share_of_atoms": 0.273, "formation_energy_eV_per_atom": -0.403, "structure_is_by_analogy": true}], "energy_above_that_mixture_meV_per_atom": 15}, "structure": {"cell": {"a": 9.008, "b": 3.889, "c": 5.597, "beta": 109.03}, "sites": [["Ta", "2a", 0, 0, 0], ["Pd", "2c", 0, 0, 0.5], ["Pt", "4i", 0.3349, 0, 0.1676], ["Pt", "4i", 0.3413, 0, 0.6756]], "relaxed_in": "r²SCAN", "before_relaxation": {"source": "a calculated one from the Alexandria database", "space_group": "C2/m", "cell": {"a": 9.069, "b": 3.917, "c": 5.645, "beta": 109.03}, "sites": [["Ta", "2a", 0, 0, 0], ["Pd", "2c", 0, 0, 0.5], ["Pt", "4i", 0.3351, 0, 0.168], ["Pt", "4i", 0.341, 0, 0.6758]]}}, "notes_on_the_results": {"notes": ["No lower state came from starting with parallel or opposed spins."]}, "run_times": {"relaxation_and_ground_state": ["The learned potential PET-MAD, first guess at the structure, which DFT may not use (6 atoms): 11 s on 4 vCPUs (AMD EPYC).", "Our DFT code, r²SCAN single point, 10 runs (6 atoms): from 8 s (405 k-points, light settings) to 23 s (972 k-points) on 4 vCPUs (AMD EPYC), summing to 2.4 min.", "Our DFT code, r²SCAN single point, 4 runs (12 atoms, spin-polarised, light settings): from 12 s to 18 s (both of those: 200 k-points) on 16 vCPUs (AMD EPYC), summing to 56 s.", "Our DFT code, r²SCAN relaxation, 2 runs (6 atoms): 11 s (480 k-points, 5 steps) and 14 s (972 k-points, 4 steps) on 16 vCPUs (AMD EPYC).", "Our DFT code, r²SCAN single point with band energies (6 atoms, 480 k-points, bands at 614 k-points): 11 s on 16 vCPUs (AMD EPYC).", "Our DFT code, r²SCAN single point with density of states (6 atoms, 240 k-points, 1,920-point k-mesh for the density of states): 10 s on 16 vCPUs (AMD EPYC).", "Our DFT code, r²SCAN+SOC single point with density of states (6 atoms, 240 k-points, 1,920-point k-mesh for the density of states): 38 s on 16 vCPUs (AMD EPYC).", "Together these used 48 vCPU-minutes."]}}